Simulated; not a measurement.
{"formula": "Ru2AlSn", "space_group": "P4/mmm", "property": "plasma frequency and Fermi velocity", "method": {"name": "r²SCAN", "program": "The DFT code and BoltzTraP2 26.3.1", "known_error": "In our tests on 28 metals, its plasma frequencies missed the measured ones by 13% in the median and were mostly too high, most of all in the magnets Fe and FeSn, at 1.7 and 2.6 times the measured."}, "notes": ["BoltzTraP2 interpolated the bands from 752 irreducible k-points. The sums over the Fermi surface are at 300 K, without spin–orbit coupling. The plasma frequency is Drude's, unscreened. All electrons are taken to have one mean free path λ, which isn't calculated. Correlations that make electrons heavier are left out."], "values": {"plasma_frequency_eV": 5.96, "rms_fermi_velocity_1e5_m_per_s": 7.98, "resistivity_times_mean_free_path_1e-16_ohm_m2": 12.0, "lowest_plasma_frequency_eV": 5.69, "highest_plasma_frequency_eV": 6.09, "resistivity_times_mean_free_path_along_best_axis_1e-16_ohm_m2": 11.5, "resistivity_times_mean_free_path_along_worst_axis_1e-16_ohm_m2": 13.0}, "structure": {"cell": {"a": 3.098, "c": 6.162}, "sites": [["Ru", "2g", 0, 0, 0.2395], ["Al", "1c", 0.5, 0.5, 0], ["Sn", "1d", 0.5, 0.5, 0.5]], "relaxed_in": "r²SCAN", "starting_structure": "a calculated one from the Alexandria database"}, "ground_state": {"method": "r²SCAN", "program": "dft", "energy_above_hull_meV_per_atom": 28, "magnetic_order": "none"}, "notes_on_the_results": {"notes": ["The plasma frequency is 6.09 eV in the ab plane and 5.69 along c, with a root mean square of 5.96. On their own k-mesh, these sums have 0.32 states per eV and atom at the Fermi level.", "The resistivity times λ is 11.5 × 10⁻¹⁶ Ω m² in the ab plane and 13.0 along c, with a harmonic mean of 12.0.", "The remaining notes are on the crystal's structure and ground state.", "Another structure of this formula, one built by analogy with a form of Ru₂AlGe, in space group Fm-3m, lies 24 meV per atom below the crystal."]}, "run_times": {"this_property": ["r²SCAN single point with band energies, 5 runs (4 atoms, 810 k-points): from 10 s (bands at 126 k-points) to 15 s (bands at 320 k-points) on 4 vCPUs (Intel Xeon), summing to 66 s.", "BoltzTraP2, band interpolation and Boltzmann transport, 3 runs (4 atoms, 5 bands): from 10 s (126 irreducible k-points) to 18 s (312 irreducible k-points) on 4 vCPUs (AMD EPYC), summing to 42 s.", "Together these used 7.2 vCPU-minutes."]}}